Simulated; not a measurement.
{"film": "amorphous InGaZnO₄", "defect": "an oxygen vacancy", "method": "Plane-wave PAW DFT in VASP 6.6.1, with the potentials In_d, Ga_d_GW, Zn, O and H, at 450 eV, in a periodic amorphous cell of about 72 metal atoms, made self-consistent at the one k-point (¼, ¼, ¼). Each run begins with a rough one in PBEsol, which in a charged cell gives a BRMIX warning, as it starts from neutral atoms. Every run is a single point at a structure that r²SCAN relaxed in our DFT code, in a cell that a learned potential had quenched. A defect's structure is a minimum from a search about one site. It needn't be the lowest there, nor its charge the stable one. The cell has one defect for about 100 O, and a uniform background cancels any charge. Its O are matched to the perfect film's by the least movement, which also names any vacant site, and a distance from the defect is from the nearest of that site and its H. r²SCAN and LAK are meta-GGAs, and HSE06 is a screened hybrid. A quadrupole coupling, as NMR sees it, is C_Q = eQV_zz/h, where V_zz is the largest principal value in size of the electric field gradient at the nucleus, with the atoms at rest and no spin. η is that tensor's asymmetry, from 0 to 1, and near 1 the sign of C_Q means little. Q is 2.85783 for ²H, −25.58 for ¹⁷O, 772 for ¹¹⁵In, 107 for ⁷¹Ga and 122 for ⁶⁷Zn, in mb (Pyykkö, Mol. Phys. 116, 1328, 2018), the last good to 8%. The cores are frozen, so their polarisation is left out. The atoms described are any H, any hydroxyl's O, the nearest metal to any H on metal and, where electrons are trapped, the nearby metal or pair of metals whose spheres gain most s electrons in r²SCAN. Beside an H, those must also match the metals that hold the electrons in our DFT code. If that leaves no O or no metal, the most changed one is added, which is that within 4 Å whose 1s level the defect moves most, up or down. In, Ga and Zn count as bonded to O within 2.65, 2.35 and 2.5 Å, and to H within 2.45, 2.2 and 2.25, and H to O within 1.3.", "film's_making": "The film is modelled by 8 cubic, periodic and stoichiometric cells of 168 atoms, with no surface and no hydrogen of their own. A learned potential cooled each from a melt, at 10 K/ps from 1,900 to 700 K, at no pressure. r²SCAN relaxed the cells to zero pressure, though a cube keeps a shear stress of about 1 GPa, and aged them: it put a vacancy (neutral, and +2) or a proton at each O, or a hydride beside each metal atom, relaxed, undid that and relaxed again, and kept any form that was over 0.04 eV lower with no O–O or metal–metal bond. A wider search can still find lower ones. A sputtered or ALD film isn't made so, and its structure may differ.", "known_errors": "Against PySCF's r²SCAN with all electrons in 11 small molecules, the gradients at In, Ga and Zn were on average 10 to 12% too small with the usual potentials, and 2 to 4% with semicore ones, which free the next s and p shells. With either they were about 4% too small at O, and 3% too large at H. In four cells of amorphous InGaZnO₄, semicore potentials raised In's by 10%, Ga's by 9% and Zn's by 4%. No value here is corrected for that. In five defects' cells with the usual potentials, a cutoff of 600 eV or four k-points moved an element's in r²SCAN by under 1% on average. No larger cell was tried, and no second code has repeated a film.", "lab_check": "Against seven measured couplings of Zn, Ga and O in crystalline oxides and hydroxides, r²SCAN's median miss was 20%, which misses our bar of 15%, LAK's 20% and HSE06's 18%. r²SCAN's were 20 to 26% too small at three Ga, 43% at the one Zn, and up to 17% too large at three O. With semicore potentials, which we tried afterwards, its median miss was 18%. We found none at In or H, or in a film.", "series": "Quadrupole couplings: oxygen vacancies in amorphous InGaZnO₄", "cell": {"name": "cell 7, site 105", "atoms_with_no_defect": "In24 Ga24 Zn24 O96", "side_Å": 12.85, "film's_density_g/cm³": 5.84}, "charge": "0", "metals_about_the_vacant_site_in_the_perfect_film": "In2GaZn", "atoms_within_4_Å_of_the_defect_or_described_below,_by_their_numbers_in_this_cell,_xyz_in_Å": "the vacant site: 0.00 0.00 0.00; In 20: -1.41 -0.60 1.33; In 5: 0.37 1.62 1.26; O 149: -2.23 0.01 -0.64; O 101: 0.58 -1.09 -1.97; Ga 28: -1.09 -0.29 -2.07; Zn 52: 2.15 -0.63 -0.92; O 162: 1.12 2.09 -0.74; O 119: 0.02 -2.13 1.99; O 73: 3.07 0.60 0.29; O 98: 2.11 -2.34 0.07; In 21: 0.30 -3.04 -0.87; O 163: 1.50 0.42 2.81; Zn 48: -2.45 2.08 -0.37; O 84: -0.83 1.42 -2.81; O 120: -1.38 3.10 0.98; O 85: -1.70 -2.99 -1.22; Ga 29: 0.70 2.73 -2.45; Zn 53: 0.79 -1.20 3.59; O 129: -2.48 -2.56 1.59; Ga 25: 3.01 2.37 -0.77; In 18: 3.35 -0.44 2.10", "about_this_form": ["In r²SCAN this form's highest filled level lies 0.3 to 0.7 eV under the conduction edge. ", "The perfect film here is a lower form of the cell, to which the search for this defect led."], "nuclei": [{"nucleus": "¹⁷O of atom 149", "is": "the most changed O within 4 Å", "neighbours_(and_how_many_O_each_metal_has)": "Ga at 1.85 Å (4 O), Zn at 2.10 Å (4 O), Zn at 2.14 Å (5 O), In at 2.22 Å (4 O)", "from_the_defect_Å": 2.32, "in_the_perfect_film": "Ga at 1.92 Å (5 O), Zn at 1.98 Å (5 O), Zn at 2.02 Å (4 O), In at 2.24 Å (6 O)", "moved_from_there_Å": 0.26, "in_the_perfect_film_in_r²SCAN": {"C_Q_MHz": -2.66, "η": 0.22}, "C_Q_MHz": {"r²SCAN": -2.99, "LAK": -2.9, "HSE06": -3.16}, "η": {"r²SCAN": 0.43, "LAK": 0.41, "HSE06": 0.44}}, {"nucleus": "¹¹⁵In of atom 5", "is": "a metal with a share of the trapped electrons", "neighbours": "O at 2.12, 2.18, 2.26 and 2.31 Å; nearest metal In at 2.84 Å", "from_the_defect_Å": 2.08, "in_the_perfect_film": "O at 2.09, 2.11, 2.11, 2.16 and 2.22 Å; nearest metal Zn at 3.21 Å", "moved_from_there_Å": 0.25, "s_electrons_gained_in_r²SCAN": 0.13, "in_the_perfect_film_in_r²SCAN": {"C_Q_MHz": 283, "η": 0.43}, "C_Q_MHz": {"r²SCAN": -298, "LAK": -313, "HSE06": -318}, "η": {"r²SCAN": 0.82, "LAK": 0.77, "HSE06": 0.81}}, {"nucleus": "¹¹⁵In of atom 20", "is": "a metal with a share of the trapped electrons", "neighbours": "O at 2.17, 2.20, 2.22 and 2.25 Å; nearest metal In at 2.84 Å", "from_the_defect_Å": 2.03, "in_the_perfect_film": "O at 2.13, 2.19, 2.20, 2.22, 2.24 and 2.24 Å; nearest metal Ga at 2.98 Å", "moved_from_there_Å": 0.55, "s_electrons_gained_in_r²SCAN": 0.13, "in_the_perfect_film_in_r²SCAN": {"C_Q_MHz": -154, "η": 0.72}, "C_Q_MHz": {"r²SCAN": 196, "LAK": -211, "HSE06": -211}, "η": {"r²SCAN": 0.98, "LAK": 0.93, "HSE06": 0.99}}], "other_atoms_within_4_Å": {"columns": "the atom (and its neighbours), its distance from the defect in Å, C_Q in MHz in the perfect film in r²SCAN, the same here in r²SCAN, LAK and HSE06, and η here in r²SCAN", "rows": ["O 101 (In2GaZn) 2.33 1.74 -2.27 -2.15 -2.34 0.65", "Ga 28 (4 O, was 5 O) 2.36 -14.7 -13.4 -13.5 -14.1 0.30", "Zn 52 (4 O, was 5 O) 2.42 -25.6 -20.3 -20.6 -21.2 0.72", "O 162 (InGa2, was InGa2Zn) 2.49 4.02 4.24 3.97 4.46 0.55", "O 119 (InGaZn2) 2.91 2.05 -1.52 1.41 -1.54 0.94", "O 73 (In2GaZn) 3.14 2.44 2.72 2.62 2.73 0.50", "O 98 (InGaZn2, was In2GaZn2) 3.16 -1.89 -2.36 -2.25 -2.50 0.36", "In 21 (5 O) 3.17 -165 -216 -215 -231 0.86", "O 163 (In3Zn) 3.21 1.85 1.45 1.37 1.42 0.48", "Zn 48 (4 O) 3.24 14.1 19.0 19.3 19.3 0.39", "O 84 (Ga3Zn) 3.26 3.18 3.46 3.38 3.52 0.75", "O 120 (In2Zn2) 3.53 -1.94 -2.49 -2.40 -2.72 0.66", "O 85 (InGaZn, was In2Zn) 3.65 3.45 5.27 4.91 5.46 0.92", "Ga 29 (5 O) 3.74 12.8 10.7 11.0 11.1 0.25", "Zn 53 (5 O) 3.87 -9.0 -9.2 -9.5 -9.4 0.75", "O 129 (InGaZn2) 3.90 -2.51 -1.43 -1.39 -1.46 0.71", "Ga 25 (5 O) 3.91 12.0 10.4 10.6 10.8 0.43", "In 18 (6 O) 3.98 273 249 248 261 0.77"]}, "run_times": ["r²SCAN ground state, with core levels and field gradients, in VASP, 2 runs (167 to 168 atoms): 837 to 941 s each on 16 vCPUs (Intel Xeon).", "LAK ground state, with core levels and field gradients, in VASP (167 atoms): 750 s on 16 vCPUs (AMD EPYC).", "HSE06 ground state, with core levels and field gradients, in VASP (167 atoms): 2,837 s on 16 vCPUs (Intel Xeon)."]}